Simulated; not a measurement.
{"material": "amorphous Dy₂Si₂O₇ on GaN", "family": "amorphous insulators on GaN and silicon carbide", "design": {"channel": "GaN", "host": "Dy", "guest": "Si", "share": 0.5, "nitrogen": 0}, "what": "one periodic stack of amorphous Dy₂Si₂O₇ and GaN(0001), with two interfaces", "formula": "Dy20Ga120H18N120O79Si20", "method": "Quenched from the melt with the learned potential PET-MAD, and partly relaxed in r²SCAN (our DFT code) with the channel's inner planes held. The barriers use this stack's line-up, HSE06 edges for the channel, and dielectric-dependent PBE0 edges for the vibrating glass. The channel is two mirrored halves, whose backs are capped with hydrogen and face each other across a gap.", "check_against_measurements": {"summary": "Barriers for holes were compared with 18 photoemission values from three groups, mostly of simple oxides on GaN. A change of insulator within one group's values was 0.63 eV off, against 1.03 eV for predicting no change, but among the metal oxides alone it was hardly better than predicting no change. Barriers for electrons failed the same check (1.6 eV off, no better than no change), and oxynitrides, the interface's own dipole and the other properties are unchecked.", "properties": {"barrier for holes": {"bar": "missed, with an error in a change of 0.63 eV, where 0.5 was allowed and predicting no change gives 1.03", "least_change_taken_as_resolved": "0.65 eV"}}, "failed": {"barrier for electrons": "an error in a change of 1.63 eV, against a bar of 0.50 and 1.60 for predicting no change"}}, "known_limit": "Against 12 measured cases on GaN and SiC, ten of this method's conduction edges were within about 0.8 eV, as often high as low. MgO's was about 3 eV too low, and that of an oxide of Al and Ti 1.5 eV too high. So a change in the barrier for electrons between insulators was no better than predicting none. Where our DFT code holds a lanthanide's 4f shell in the core, it uses pslibrary's PAW files with an added f projector. That projector was set by agreement with VASP, so a repeat in VASP isn't wholly independent.", "caveats": ["The learned potential treated Dy as Y. DFT has Dy with its 4f shell in the core, so the edges leave out any 4f levels.", "By our own rule, a cell is partly crystallised if its cations' strongest Bragg peak is over half a perfect crystal's. Glassy ones have 0.15 to 0.4 of it, and some lie between.", "The hybrid's gaps of these glasses can miss those of real films by about 2 eV either way. Silica's is 9.9 eV against a measured 8.9 (Afanas'ev and Stesmans, 2000), and MgO's barriers on GaN are 2.3 eV for holes and 0.1 for electrons, against a measured 1.2 and 2.8 (Supardan and colleagues, 2019)."], "against_photoemission": "This very pair wasn't compared. In the check's SiO₂ on GaN, the barrier for holes is within 0.1 eV of the median of 2 series of measurements (whose values span 1.2 eV). This design may miss by another amount.", "quench_ps": 13.8, "partly_crystallised": false, "strongest_bragg_peak_of_the_cations": 0.219, "barriers_ev": {"electrons": 2.978, "holes": 1.127}, "r2scan_gap_at_one_k_point_ev": 2.235, "largest_force_left_ev_angstrom": 0.06, "structure_from_learned_potential": {"lattice_angstrom": [[9.567, 5.524, 0.0], [-9.567, 5.524, 0.0], [0.0, 0.0, 46.673]], "sites_fractional": [["Ga", 1.0, 0.5008, 0.6037], ["Ga", 0.1642, 0.8381, 0.6031], ["Ga", 0.9996, 0.0117, 0.6022], ["Ga", 0.1699, 0.3316, 0.6044], ["Ga", 0.3333, 0.6663, 0.6005], ["Ga", 0.335, 0.1664, 0.5988], ["Ga", 0.5026, 0.4976, 0.6023], ["Ga", 0.6633, 0.8291, 0.5998], ["Ga", 0.4992, 0.994, 0.5963], ["Ga", 0.6665, 0.329, 0.5964], ["Ga", 0.8319, 0.6639, 0.5994], ["Ga", 0.8307, 0.1626, 0.6029], ["N", 0.1657, 0.6706, 0.589], ["N", 0.331, 0.9969, 0.587], ["N", 0.1694, 0.1692, 0.587], ["N", 0.3366, 0.5001, 0.5884], ["N", 0.4974, 0.8269, 0.5848], ["N", 0.4995, 0.3329, 0.5861], ["N", 0.6654, 0.663, 0.5873], ["N", 0.829, 0.9977, 0.5873], ["N", 0.668, 0.1629, 0.5861], ["N", 0.8366, 0.499, 0.5864], ["N", 0.9975, 0.8384, 0.5893], ["N", 0.0008, 0.3322, 0.5901], ["Ga", 0.1664, 0.6674, 0.5464], ["Ga", 0.332, 0.999, 0.545], ["Ga", 0.1665, 0.1676, 0.5456], ["Ga", 0.3338, 0.4996, 0.5462], ["Ga", 0.4995, 0.8313, 0.5442], ["Ga", 0.4994, 0.3339, 0.5447], ["Ga", 0.6658, 0.6657, 0.5454], ["Ga", 0.8329, 1.0, 0.5457], ["Ga", 0.6681, 0.1662, 0.5445], ["Ga", 0.8353, 0.5005, 0.545], ["Ga", 0.0001, 0.8348, 0.5462], ["Ga", 0.0005, 0.3334, 0.5471], ["N", 0.0, 0.5, 0.5318], ["N", 0.1667, 0.8333, 0.5318], ["N", 0.0, 0.0, 0.5318], ["N", 0.1667, 0.3333, 0.5318], ["N", 0.3333, 0.6667, 0.5318], ["N", 0.3333, 0.1667, 0.5318], ["N", 0.5, 0.5, 0.5318], ["N", 0.6667, 0.8333, 0.5318], ["N", 0.5, 0.0, 0.5318], ["N", 0.6667, 0.3333, 0.5318], ["N", 0.8333, 0.6667, 0.5318], ["N", 0.8333, 0.1667, 0.5318], ["Ga", 0.0, 0.5, 0.4899], ["Ga", 0.1667, 0.8333, 0.4899], ["Ga", 0.0, 0.0, 0.4899], ["Ga", 0.1667, 0.3333, 0.4899], ["Ga", 0.3333, 0.6667, 0.4899], ["Ga", 0.3333, 0.1667, 0.4899], ["Ga", 0.5, 0.5, 0.4899], ["Ga", 0.6667, 0.8333, 0.4899], ["Ga", 0.5, 0.0, 0.4899], ["Ga", 0.6667, 0.3333, 0.4899], ["Ga", 0.8333, 0.6667, 0.4899], ["Ga", 0.8333, 0.1667, 0.4899], ["N", 0.1667, 0.6667, 0.4761], ["N", 0.3333, 1.0, 0.4761], ["N", 0.1667, 0.1667, 0.4761], ["N", 0.3333, 0.5, 0.4761], ["N", 0.5, 0.8333, 0.4761], ["N", 0.5, 0.3333, 0.4761], ["N", 0.6667, 0.6667, 0.4761], ["N", 0.8333, 1.0, 0.4761], ["N", 0.6667, 0.1667, 0.4761], ["N", 0.8333, 0.5, 0.4761], ["N", 0.0, 0.8333, 0.4761], ["N", 1.0, 0.3333, 0.4761], ["Ga", 0.1667, 0.6667, 0.4342], ["Ga", 0.3333, 1.0, 0.4342], ["Ga", 0.1667, 0.1667, 0.4342], ["Ga", 0.3333, 0.5, 0.4342], ["Ga", 0.5, 0.8333, 0.4342], ["Ga", 0.5, 0.3333, 0.4342], ["Ga", 0.6667, 0.6667, 0.4342], ["Ga", 0.8333, 1.0, 0.4342], ["Ga", 0.6667, 0.1667, 0.4342], ["Ga", 0.8333, 0.5, 0.4342], ["Ga", 0.0, 0.8333, 0.4342], ["Ga", 1.0, 0.3333, 0.4342], ["N", 0.0, 0.5, 0.4205], ["N", 0.1667, 0.8333, 0.4205], ["N", 0.0, 0.0, 0.4205], ["N", 0.1667, 0.3333, 0.4205], ["N", 0.3333, 0.6667, 0.4205], ["N", 0.3333, 0.1667, 0.4205], ["N", 0.5, 0.5, 0.4205], ["N", 0.6667, 0.8333, 0.4205], ["N", 0.5, 0.0, 0.4205], ["N", 0.6667, 0.3333, 0.4205], ["N", 0.8333, 0.6667, 0.4205], ["N", 0.8333, 0.1667, 0.4205], ["Ga", 0.0, 0.5, 0.3786], ["Ga", 0.1667, 0.8333, 0.3786], ["Ga", 0.0, 0.0, 0.3786], ["Ga", 0.1667, 0.3333, 0.3786], ["Ga", 0.3333, 0.6667, 0.3786], ["Ga", 0.3333, 0.1667, 0.3786], ["Ga", 0.5, 0.5, 0.3786], ["Ga", 0.6667, 0.8333, 0.3786], ["Ga", 0.5, 0.0, 0.3786], ["Ga", 0.6667, 0.3333, 0.3786], ["Ga", 0.8333, 0.6667, 0.3786], ["Ga", 0.8333, 0.1667, 0.3786], ["N", 0.1667, 0.6667, 0.3649], ["N", 0.3333, 1.0, 0.3649], ["N", 0.1667, 0.1667, 0.3649], ["N", 0.3333, 0.5, 0.3649], ["N", 0.5, 0.8333, 0.3649], ["N", 0.5, 0.3333, 0.3649], ["N", 0.6667, 0.6667, 0.3649], ["N", 0.8333, 1.0, 0.3649], ["N", 0.6667, 0.1667, 0.3649], ["N", 0.8333, 0.5, 0.3649], ["N", 0.0, 0.8333, 0.3649], ["N", 1.0, 0.3333, 0.3649], ["H", 0.3333, 1.0, 0.343], ["H", 0.1667, 0.1667, 0.343], ["H", 0.3333, 0.5, 0.343], ["H", 0.5, 0.8333, 0.343], ["H", 0.6667, 0.6667, 0.343], ["H", 0.6667, 0.1667, 0.343], ["H", 0.8333, 0.5, 0.343], ["H", 0.0, 0.8333, 0.343], ["H", 1.0, 0.3333, 0.343], ["Ga", 0.9972, 0.4978, 0.0013], ["Ga", 0.1614, 0.8255, 0.996], ["Ga", 0.9946, 0.9981, 0.0036], ["Ga", 0.1626, 0.3277, 0.0032], ["Ga", 0.3348, 0.6662, 0.9996], ["Ga", 0.3244, 0.1579, 0.9998], ["Ga", 0.4977, 0.4971, 0.9967], ["Ga", 0.665, 0.8284, 0.0027], ["Ga", 0.4971, 0.9929, 0.0002], ["Ga", 0.6654, 0.331, 0.0018], ["Ga", 0.8283, 0.6596, 0.9985], ["Ga", 0.8291, 0.1651, 0.9992], ["N", 0.1673, 0.6648, 0.0126], ["N", 0.3282, 0.9917, 0.0126], ["N", 0.1639, 0.1624, 0.0158], ["N", 0.3321, 0.4975, 0.0127], ["N", 0.4975, 0.8279, 0.0154], ["N", 0.4947, 0.3288, 0.0124], ["N", 0.6637, 0.6591, 0.0134], ["N", 0.8277, 0.9989, 0.0148], ["N", 0.6632, 0.1629, 0.0133], ["N", 0.8303, 0.4981, 0.015], ["N", 0.995, 0.8277, 0.0124], ["N", 0.9957, 0.3309, 0.0145], ["Ga", 0.1675, 0.6674, 0.0549], ["Ga", 0.3322, 0.9983, 0.0547], ["Ga", 0.1672, 0.1663, 0.0568], ["Ga", 0.3345, 0.5007, 0.0552], ["Ga", 0.4994, 0.8326, 0.0563], ["Ga", 0.4989, 0.3332, 0.0549], ["Ga", 0.6664, 0.6647, 0.0553], ["Ga", 0.8323, 0.0004, 0.0563], ["Ga", 0.6664, 0.1658, 0.0555], ["Ga", 0.8331, 0.5004, 0.0561], ["Ga", 0.9997, 0.8314, 0.0549], ["Ga", 0.9989, 0.333, 0.056], ["N", 0.0, 0.5, 0.0694], ["N", 0.1667, 0.8333, 0.0694], ["N", 0.0, 0.0, 0.0694], ["N", 0.1667, 0.3333, 0.0694], ["N", 0.3333, 0.6667, 0.0694], ["N", 0.3333, 0.1667, 0.0694], ["N", 0.5, 0.5, 0.0694], ["N", 0.6667, 0.8333, 0.0694], ["N", 0.5, 0.0, 0.0694], ["N", 0.6667, 0.3333, 0.0694], ["N", 0.8333, 0.6667, 0.0694], ["N", 0.8333, 0.1667, 0.0694], ["Ga", 0.0, 0.5, 0.1113], ["Ga", 0.1667, 0.8333, 0.1113], ["Ga", 0.0, 0.0, 0.1113], ["Ga", 0.1667, 0.3333, 0.1113], ["Ga", 0.3333, 0.6667, 0.1113], ["Ga", 0.3333, 0.1667, 0.1113], ["Ga", 0.5, 0.5, 0.1113], ["Ga", 0.6667, 0.8333, 0.1113], ["Ga", 0.5, 0.0, 0.1113], ["Ga", 0.6667, 0.3333, 0.1113], ["Ga", 0.8333, 0.6667, 0.1113], ["Ga", 0.8333, 0.1667, 0.1113], ["N", 0.1667, 0.6667, 0.125], ["N", 0.3333, 1.0, 0.125], ["N", 0.1667, 0.1667, 0.125], ["N", 0.3333, 0.5, 0.125], ["N", 0.5, 0.8333, 0.125], ["N", 0.5, 0.3333, 0.125], ["N", 0.6667, 0.6667, 0.125], ["N", 0.8333, 1.0, 0.125], ["N", 0.6667, 0.1667, 0.125], ["N", 0.8333, 0.5, 0.125], ["N", 0.0, 0.8333, 0.125], ["N", 1.0, 0.3333, 0.125], ["Ga", 0.1667, 0.6667, 0.1669], ["Ga", 0.3333, 1.0, 0.1669], ["Ga", 0.1667, 0.1667, 0.1669], ["Ga", 0.3333, 0.5, 0.1669], ["Ga", 0.5, 0.8333, 0.1669], ["Ga", 0.5, 0.3333, 0.1669], ["Ga", 0.6667, 0.6667, 0.1669], ["Ga", 0.8333, 1.0, 0.1669], ["Ga", 0.6667, 0.1667, 0.1669], ["Ga", 0.8333, 0.5, 0.1669], ["Ga", 0.0, 0.8333, 0.1669], ["Ga", 1.0, 0.3333, 0.1669], ["N", 0.0, 0.5, 0.1807], ["N", 0.1667, 0.8333, 0.1807], ["N", 0.0, 0.0, 0.1807], ["N", 0.1667, 0.3333, 0.1807], ["N", 0.3333, 0.6667, 0.1807], ["N", 0.3333, 0.1667, 0.1807], ["N", 0.5, 0.5, 0.1807], ["N", 0.6667, 0.8333, 0.1807], ["N", 0.5, 0.0, 0.1807], ["N", 0.6667, 0.3333, 0.1807], ["N", 0.8333, 0.6667, 0.1807], ["N", 0.8333, 0.1667, 0.1807], ["Ga", 0.0, 0.5, 0.2226], ["Ga", 0.1667, 0.8333, 0.2226], ["Ga", 0.0, 0.0, 0.2226], ["Ga", 0.1667, 0.3333, 0.2226], ["Ga", 0.3333, 0.6667, 0.2226], ["Ga", 0.3333, 0.1667, 0.2226], ["Ga", 0.5, 0.5, 0.2226], ["Ga", 0.6667, 0.8333, 0.2226], ["Ga", 0.5, 0.0, 0.2226], ["Ga", 0.6667, 0.3333, 0.2226], ["Ga", 0.8333, 0.6667, 0.2226], ["Ga", 0.8333, 0.1667, 0.2226], ["N", 0.1667, 0.6667, 0.2363], ["N", 0.3333, 1.0, 0.2363], ["N", 0.1667, 0.1667, 0.2363], ["N", 0.3333, 0.5, 0.2363], ["N", 0.5, 0.8333, 0.2363], ["N", 0.5, 0.3333, 0.2363], ["N", 0.6667, 0.6667, 0.2363], ["N", 0.8333, 1.0, 0.2363], ["N", 0.6667, 0.1667, 0.2363], ["N", 0.8333, 0.5, 0.2363], ["N", 0.0, 0.8333, 0.2363], ["N", 1.0, 0.3333, 0.2363], ["H", 0.3333, 1.0, 0.2582], ["H", 0.1667, 0.1667, 0.2582], ["H", 0.3333, 0.5, 0.2582], ["H", 0.5, 0.8333, 0.2582], ["H", 0.6667, 0.6667, 0.2582], ["H", 0.6667, 0.1667, 0.2582], ["H", 0.8333, 0.5, 0.2582], ["H", 0.0, 0.8333, 0.2582], ["H", 1.0, 0.3333, 0.2582], ["O", 0.0198, 0.5272, 0.6427], ["O", 0.271, 0.1847, 0.7411], ["O", 0.8298, 0.6159, 0.7673], ["Dy", 0.345, 0.8683, 0.7146], ["O", 0.4558, 0.5828, 0.8969], ["O", 0.1, 0.4603, 0.9186], ["Si", 0.9192, 0.1216, 0.6618], ["Dy", 0.1175, 0.9724, 0.9363], ["O", 0.5223, 0.8788, 0.6835], ["Si", 0.2513, 0.0231, 0.6604], ["Si", 0.3654, 0.0426, 0.8164], ["O", 0.991, 0.0282, 0.9645], ["Dy", 0.9201, 0.2883, 0.8984], ["Dy", 0.1812, 0.5173, 0.6698], ["O", 0.1428, 0.3037, 0.9636], ["O", 0.8098, 0.6186, 0.6384], ["O", 0.4375, 0.0754, 0.7327], ["Dy", 0.6773, 0.6932, 0.9238], ["Si", 0.3398, 0.5624, 0.8127], ["Si", 0.3767, 0.0001, 0.8995], ["O", 0.7413, 0.4543, 0.6811], ["O", 0.8833, 0.38, 0.7243], ["O", 0.5124, 0.4204, 0.7069], ["Dy", 0.1916, 0.1674, 0.8684], ["O", 0.3612, 0.1083, 0.7853], ["Dy", 0.2883, 0.4707, 0.9333], ["O", 0.9533, 0.5979, 0.8149], ["O", 0.1088, 0.3283, 0.8654], ["O", 0.3378, 0.1571, 0.6384], ["O", 0.7397, 0.7407, 0.8717], ["O", 0.0116, 0.1085, 0.6362], ["Si", 0.4619, 0.4449, 0.8861], ["O", 0.9027, 0.6607, 0.7159], ["Dy", 0.6934, 0.812, 0.8266], ["O", 0.4538, 0.5663, 0.7471], ["O", 0.7246, 0.1295, 0.7026], ["O", 0.349, 0.4328, 0.8018], ["O", 0.6255, 0.6964, 0.7054], ["O", 0.483, 0.8193, 0.7402], ["O", 0.2257, 0.3787, 0.6418], ["O", 0.5362, 0.4674, 0.6424], ["O", 0.9047, 0.8388, 0.9151], ["O", 0.6867, 0.348, 0.9615], ["O", 0.8483, 0.4691, 0.915], ["Si", 0.8274, 0.4869, 0.949], ["Si", 0.5195, 0.8305, 0.9496], ["Dy", 0.7, 0.9089, 0.7154], ["O", 0.3726, 0.0116, 0.6771], ["O", 0.183, 0.0877, 0.6822], ["O", 0.5176, 0.9634, 0.9625], ["Si", 0.9085, 0.822, 0.8798], ["O", 0.1779, 0.5197, 0.8231], ["Dy", 0.4864, 0.2882, 0.9367], ["O", 0.6108, 0.4682, 0.899], ["O", 0.8508, 0.7723, 0.8117], ["O", 0.1725, 0.6896, 0.6918], ["O", 0.9712, 0.5119, 0.9631], ["O", 0.6462, 0.9684, 0.8478], ["O", 0.2301, 0.6212, 0.8737], ["O", 0.5107, 0.9689, 0.6348], ["Dy", 0.0673, 0.0796, 0.7231], ["Si", 0.5043, 0.8299, 0.6503], ["O", 0.921, 0.1507, 0.7355], ["O", 0.34, 0.6565, 0.7842], ["Si", 0.9989, 0.1682, 0.9506], ["O", 0.5643, 0.8313, 0.9167], ["O", 0.9912, 0.2674, 0.6841], ["O", 0.619, 0.7805, 0.7823], ["O", 0.3029, 0.1438, 0.9609], ["Dy", 0.9814, 0.6621, 0.673], ["O", 0.7201, 0.2313, 0.8674], ["Si", 0.8293, 0.6231, 0.8037], ["O", 0.3695, 0.683, 0.9588], ["Si", 0.9546, 0.7444, 0.746], ["O", 0.1435, 0.8761, 0.6433], ["O", 0.3368, 0.3213, 0.9064], ["O", 0.0165, 0.1636, 0.9166], ["Si", 0.6045, 0.0899, 0.8518], ["O", 0.9613, 0.7053, 0.8774], ["O", 0.1329, 0.8128, 0.9571], ["Dy", 0.154, 0.6961, 0.7953], ["O", 0.5387, 0.1229, 0.8228], ["O", 0.1081, 0.7713, 0.7556], ["O", 0.996, 0.9707, 0.8642], ["O", 0.8764, 0.9969, 0.6845], ["O", 0.9423, 0.8829, 0.7429], ["Si", 0.882, 0.2417, 0.7143], ["O", 0.646, 0.8075, 0.9634], ["Dy", 0.3466, 0.3255, 0.6713], ["Si", 0.683, 0.4692, 0.6507], ["O", 0.4545, 0.9947, 0.8695], ["O", 0.4581, 0.6678, 0.835], ["O", 0.3451, 0.5048, 0.6944], ["O", 0.4861, 0.4878, 0.957], ["O", 0.2891, 0.8775, 0.8174], ["Dy", 0.4693, 0.3384, 0.8093], ["O", 0.6301, 0.8106, 0.6384], ["O", 0.3101, 0.1281, 0.8354], ["O", 0.4977, 0.1242, 0.917], ["O", 0.6609, 0.3225, 0.636], ["O", 0.863, 0.1781, 0.9597], ["Si", 0.4881, 0.5522, 0.7136], ["O", 0.2448, 0.0286, 0.8965], ["O", 0.6902, 0.497, 0.8198], ["O", 0.9736, 0.4589, 0.8654], ["O", 0.4272, 0.3847, 0.8546], ["O", 0.3536, 0.6939, 0.6409], ["O", 0.8009, 0.6182, 0.958], ["Dy", 0.6056, 0.1357, 0.6672], ["Si", 0.4042, 0.1742, 0.7523], ["Dy", 0.4479, 0.7796, 0.8762], ["O", 0.8007, 0.1419, 0.6434], ["Dy", 0.0979, 0.6499, 0.9095], ["O", 0.5444, 0.3242, 0.7608], ["Si", 0.125, 0.4782, 0.8569], ["Dy", 0.7198, 0.4467, 0.7289], ["O", 0.3117, 0.8368, 0.9084], ["Si", 0.4813, 0.709, 0.7632], ["Dy", 0.7923, 0.4902, 0.8654]]}, "structure_after_r2scan": {"lattice_angstrom": [[9.567, 5.524, 0.0], [-9.567, 5.524, 0.0], [0.0, 0.0, 46.673]], "sites_fractional": [["Ga", 0.0019, 0.5023, 0.6037], ["Ga", 0.1664, 0.841, 0.6029], ["Ga", 0.0008, 0.014, 0.6022], ["Ga", 0.1712, 0.3325, 0.6054], ["Ga", 0.335, 0.668, 0.6009], ["Ga", 0.3371, 0.1687, 0.5992], ["Ga", 0.5036, 0.4992, 0.6027], ["Ga", 0.6646, 0.831, 0.6001], ["Ga", 0.5003, 0.9957, 0.5964], ["Ga", 0.668, 0.3314, 0.5971], ["Ga", 0.8335, 0.6661, 0.5991], ["Ga", 0.832, 0.1644, 0.6031], ["N", 0.1679, 0.673, 0.589], ["N", 0.3327, 0.9995, 0.5869], ["N", 0.1714, 0.1708, 0.5873], ["N", 0.3377, 0.5016, 0.5886], ["N", 0.4987, 0.8287, 0.585], ["N", 0.5014, 0.3351, 0.5863], ["N", 0.6661, 0.6648, 0.5873], ["N", 0.8301, 0.9995, 0.5874], ["N", 0.6691, 0.1652, 0.5864], ["N", 0.8379, 0.5003, 0.5864], ["N", 0.9993, 0.8405, 0.5892], ["N", 0.0026, 0.3335, 0.5902], ["Ga", 0.1668, 0.6677, 0.5465], ["Ga", 0.3322, 0.9994, 0.5451], ["Ga", 0.167, 0.1681, 0.5458], ["Ga", 0.3339, 0.4998, 0.5465], ["Ga", 0.4996, 0.8315, 0.5443], ["Ga", 0.4996, 0.3342, 0.5449], ["Ga", 0.6656, 0.6659, 0.5455], ["Ga", 0.8329, 0.0002, 0.5458], ["Ga", 0.6683, 0.1666, 0.5448], ["Ga", 0.8353, 0.5004, 0.5451], ["Ga", 0.0004, 0.8353, 0.5462], ["Ga", 0.001, 0.3336, 0.5473], ["N", 0.0, 0.5, 0.5318], ["N", 0.1667, 0.8333, 0.5318], ["N", 0.0, 0.0, 0.5318], ["N", 0.1667, 0.3333, 0.5318], ["N", 0.3333, 0.6667, 0.5318], ["N", 0.3333, 0.1667, 0.5318], ["N", 0.5, 0.5, 0.5318], ["N", 0.6667, 0.8333, 0.5318], ["N", 0.5, 0.0, 0.5318], ["N", 0.6667, 0.3333, 0.5318], ["N", 0.8333, 0.6667, 0.5318], ["N", 0.8333, 0.1667, 0.5318], ["Ga", 0.0, 0.5, 0.4899], ["Ga", 0.1667, 0.8333, 0.4899], ["Ga", 0.0, 0.0, 0.4899], ["Ga", 0.1667, 0.3333, 0.4899], ["Ga", 0.3333, 0.6667, 0.4899], ["Ga", 0.3333, 0.1667, 0.4899], ["Ga", 0.5, 0.5, 0.4899], ["Ga", 0.6667, 0.8333, 0.4899], ["Ga", 0.5, 0.0, 0.4899], ["Ga", 0.6667, 0.3333, 0.4899], ["Ga", 0.8333, 0.6667, 0.4899], ["Ga", 0.8333, 0.1667, 0.4899], ["N", 0.1667, 0.6667, 0.4761], ["N", 0.3333, 1.0, 0.4761], ["N", 0.1667, 0.1667, 0.4761], ["N", 0.3333, 0.5, 0.4761], ["N", 0.5, 0.8333, 0.4761], ["N", 0.5, 0.3333, 0.4761], ["N", 0.6667, 0.6667, 0.4761], ["N", 0.8333, 1.0, 0.4761], ["N", 0.6667, 0.1667, 0.4761], ["N", 0.8333, 0.5, 0.4761], ["N", 0.0, 0.8333, 0.4761], ["N", 1.0, 0.3333, 0.4761], ["Ga", 0.1667, 0.6667, 0.4342], ["Ga", 0.3333, 1.0, 0.4342], ["Ga", 0.1667, 0.1667, 0.4342], ["Ga", 0.3333, 0.5, 0.4342], ["Ga", 0.5, 0.8333, 0.4342], ["Ga", 0.5, 0.3333, 0.4342], ["Ga", 0.6667, 0.6667, 0.4342], ["Ga", 0.8333, 1.0, 0.4342], ["Ga", 0.6667, 0.1667, 0.4342], ["Ga", 0.8333, 0.5, 0.4342], ["Ga", 0.0, 0.8333, 0.4342], ["Ga", 1.0, 0.3333, 0.4342], ["N", 0.0, 0.5, 0.4205], ["N", 0.1667, 0.8333, 0.4205], ["N", 0.0, 0.0, 0.4205], ["N", 0.1667, 0.3333, 0.4205], ["N", 0.3333, 0.6667, 0.4205], ["N", 0.3333, 0.1667, 0.4205], ["N", 0.5, 0.5, 0.4205], ["N", 0.6667, 0.8333, 0.4205], ["N", 0.5, 0.0, 0.4205], ["N", 0.6667, 0.3333, 0.4205], ["N", 0.8333, 0.6667, 0.4205], ["N", 0.8333, 0.1667, 0.4205], ["Ga", 0.0, 0.5, 0.3786], ["Ga", 0.1667, 0.8333, 0.3786], ["Ga", 0.0, 0.0, 0.3786], ["Ga", 0.1667, 0.3333, 0.3786], ["Ga", 0.3333, 0.6667, 0.3786], ["Ga", 0.3333, 0.1667, 0.3786], ["Ga", 0.5, 0.5, 0.3786], ["Ga", 0.6667, 0.8333, 0.3786], ["Ga", 0.5, 0.0, 0.3786], ["Ga", 0.6667, 0.3333, 0.3786], ["Ga", 0.8333, 0.6667, 0.3786], ["Ga", 0.8333, 0.1667, 0.3786], ["N", 0.1667, 0.6667, 0.3649], ["N", 0.3333, 1.0, 0.3649], ["N", 0.1667, 0.1667, 0.3649], ["N", 0.3333, 0.5, 0.3649], ["N", 0.5, 0.8333, 0.3649], ["N", 0.5, 0.3333, 0.3649], ["N", 0.6667, 0.6667, 0.3649], ["N", 0.8333, 1.0, 0.3649], ["N", 0.6667, 0.1667, 0.3649], ["N", 0.8333, 0.5, 0.3649], ["N", 0.0, 0.8333, 0.3649], ["N", 1.0, 0.3333, 0.3649], ["H", 0.3333, 1.0, 0.343], ["H", 0.1667, 0.1667, 0.343], ["H", 0.3333, 0.5, 0.343], ["H", 0.5, 0.8333, 0.343], ["H", 0.6667, 0.6667, 0.343], ["H", 0.6667, 0.1667, 0.343], ["H", 0.8333, 0.5, 0.343], ["H", 0.0, 0.8333, 0.343], ["H", 1.0, 0.3333, 0.343], ["Ga", 0.9988, 0.5004, 0.0015], ["Ga", 0.1638, 0.8284, 0.9965], ["Ga", 0.9977, 0.0024, 0.0028], ["Ga", 0.166, 0.3324, 0.0025], ["Ga", 0.3366, 0.6691, 0.9994], ["Ga", 0.3273, 0.1616, 0.9997], ["Ga", 0.4981, 0.4998, 0.9969], ["Ga", 0.6668, 0.8313, 0.0029], ["Ga", 0.4993, 0.9966, 0.0004], ["Ga", 0.6685, 0.335, 0.0014], ["Ga", 0.831, 0.663, 0.9985], ["Ga", 0.833, 0.1686, 0.9987], ["N", 0.1693, 0.6673, 0.0128], ["N", 0.3307, 0.9954, 0.0128], ["N", 0.1664, 0.1665, 0.0155], ["N", 0.3339, 0.5012, 0.013], ["N", 0.4992, 0.8308, 0.0153], ["N", 0.4976, 0.3319, 0.0124], ["N", 0.6656, 0.6619, 0.0133], ["N", 0.8306, 0.0021, 0.0145], ["N", 0.6669, 0.1666, 0.013], ["N", 0.8322, 0.5014, 0.0152], ["N", 0.9971, 0.8319, 0.0124], ["N", 0.9985, 0.3333, 0.0143], ["Ga", 0.1678, 0.6677, 0.055], ["Ga", 0.3325, 0.9989, 0.0548], ["Ga", 0.1673, 0.1669, 0.0565], ["Ga", 0.3343, 0.5011, 0.0552], ["Ga", 0.4993, 0.8328, 0.0562], ["Ga", 0.4993, 0.3335, 0.0548], ["Ga", 0.6666, 0.6649, 0.0552], ["Ga", 0.8329, 0.0009, 0.056], ["Ga", 0.667, 0.1665, 0.0553], ["Ga", 0.8331, 0.5007, 0.0561], ["Ga", 0.9996, 0.8322, 0.0549], ["Ga", 0.9993, 0.3332, 0.0558], ["N", 0.0, 0.5, 0.0694], ["N", 0.1667, 0.8333, 0.0694], ["N", 0.0, 0.0, 0.0694], ["N", 0.1667, 0.3333, 0.0694], ["N", 0.3333, 0.6667, 0.0694], ["N", 0.3333, 0.1667, 0.0694], ["N", 0.5, 0.5, 0.0694], ["N", 0.6667, 0.8333, 0.0694], ["N", 0.5, 0.0, 0.0694], ["N", 0.6667, 0.3333, 0.0694], ["N", 0.8333, 0.6667, 0.0694], ["N", 0.8333, 0.1667, 0.0694], ["Ga", 0.0, 0.5, 0.1113], ["Ga", 0.1667, 0.8333, 0.1113], ["Ga", 0.0, 0.0, 0.1113], ["Ga", 0.1667, 0.3333, 0.1113], ["Ga", 0.3333, 0.6667, 0.1113], ["Ga", 0.3333, 0.1667, 0.1113], ["Ga", 0.5, 0.5, 0.1113], ["Ga", 0.6667, 0.8333, 0.1113], ["Ga", 0.5, 0.0, 0.1113], ["Ga", 0.6667, 0.3333, 0.1113], ["Ga", 0.8333, 0.6667, 0.1113], ["Ga", 0.8333, 0.1667, 0.1113], ["N", 0.1667, 0.6667, 0.125], ["N", 0.3333, 1.0, 0.125], ["N", 0.1667, 0.1667, 0.125], ["N", 0.3333, 0.5, 0.125], ["N", 0.5, 0.8333, 0.125], ["N", 0.5, 0.3333, 0.125], ["N", 0.6667, 0.6667, 0.125], ["N", 0.8333, 1.0, 0.125], ["N", 0.6667, 0.1667, 0.125], ["N", 0.8333, 0.5, 0.125], ["N", 0.0, 0.8333, 0.125], ["N", 1.0, 0.3333, 0.125], ["Ga", 0.1667, 0.6667, 0.1669], ["Ga", 0.3333, 1.0, 0.1669], ["Ga", 0.1667, 0.1667, 0.1669], ["Ga", 0.3333, 0.5, 0.1669], ["Ga", 0.5, 0.8333, 0.1669], ["Ga", 0.5, 0.3333, 0.1669], ["Ga", 0.6667, 0.6667, 0.1669], ["Ga", 0.8333, 1.0, 0.1669], ["Ga", 0.6667, 0.1667, 0.1669], ["Ga", 0.8333, 0.5, 0.1669], ["Ga", 0.0, 0.8333, 0.1669], ["Ga", 1.0, 0.3333, 0.1669], ["N", 0.0, 0.5, 0.1807], ["N", 0.1667, 0.8333, 0.1807], ["N", 0.0, 0.0, 0.1807], ["N", 0.1667, 0.3333, 0.1807], ["N", 0.3333, 0.6667, 0.1807], ["N", 0.3333, 0.1667, 0.1807], ["N", 0.5, 0.5, 0.1807], ["N", 0.6667, 0.8333, 0.1807], ["N", 0.5, 0.0, 0.1807], ["N", 0.6667, 0.3333, 0.1807], ["N", 0.8333, 0.6667, 0.1807], ["N", 0.8333, 0.1667, 0.1807], ["Ga", 0.0, 0.5, 0.2226], ["Ga", 0.1667, 0.8333, 0.2226], ["Ga", 0.0, 0.0, 0.2226], ["Ga", 0.1667, 0.3333, 0.2226], ["Ga", 0.3333, 0.6667, 0.2226], ["Ga", 0.3333, 0.1667, 0.2226], ["Ga", 0.5, 0.5, 0.2226], ["Ga", 0.6667, 0.8333, 0.2226], ["Ga", 0.5, 0.0, 0.2226], ["Ga", 0.6667, 0.3333, 0.2226], ["Ga", 0.8333, 0.6667, 0.2226], ["Ga", 0.8333, 0.1667, 0.2226], ["N", 0.1667, 0.6667, 0.2363], ["N", 0.3333, 1.0, 0.2363], ["N", 0.1667, 0.1667, 0.2363], ["N", 0.3333, 0.5, 0.2363], ["N", 0.5, 0.8333, 0.2363], ["N", 0.5, 0.3333, 0.2363], ["N", 0.6667, 0.6667, 0.2363], ["N", 0.8333, 1.0, 0.2363], ["N", 0.6667, 0.1667, 0.2363], ["N", 0.8333, 0.5, 0.2363], ["N", 0.0, 0.8333, 0.2363], ["N", 1.0, 0.3333, 0.2363], ["H", 0.3333, 1.0, 0.2582], ["H", 0.1667, 0.1667, 0.2582], ["H", 0.3333, 0.5, 0.2582], ["H", 0.5, 0.8333, 0.2582], ["H", 0.6667, 0.6667, 0.2582], ["H", 0.6667, 0.1667, 0.2582], ["H", 0.8333, 0.5, 0.2582], ["H", 0.0, 0.8333, 0.2582], ["H", 1.0, 0.3333, 0.2582], ["O", 0.0254, 0.5299, 0.6424], ["O", 0.2877, 0.2112, 0.7382], ["O", 0.8658, 0.6371, 0.7664], ["Dy", 0.3415, 0.8739, 0.7164], ["O", 0.4699, 0.5973, 0.8952], ["O", 0.1097, 0.4779, 0.9177], ["Si", 0.9215, 0.1282, 0.6616], ["Dy", 0.1268, 0.9764, 0.9366], ["O", 0.5258, 0.8892, 0.6836], ["Si", 0.2542, 0.0297, 0.6607], ["Si", 0.3716, 0.0725, 0.8169], ["O", 0.0015, 0.0388, 0.9636], ["Dy", 0.9295, 0.3076, 0.8982], ["Dy", 0.1858, 0.5219, 0.6706], ["O", 0.1513, 0.3163, 0.9626], ["O", 0.8151, 0.6251, 0.6378], ["O", 0.4387, 0.0828, 0.7349], ["Dy", 0.6896, 0.7124, 0.9242], ["Si", 0.3597, 0.5773, 0.8139], ["Si", 0.3807, 0.0141, 0.8982], ["O", 0.7541, 0.4687, 0.6811], ["O", 0.8927, 0.3915, 0.7236], ["O", 0.5286, 0.4361, 0.706], ["Dy", 0.1833, 0.1723, 0.8688], ["O", 0.3668, 0.1395, 0.7858], ["Dy", 0.2972, 0.4822, 0.9308], ["O", 0.0044, 0.6428, 0.8124], ["O", 0.1169, 0.3435, 0.8647], ["O", 0.3452, 0.1632, 0.6389], ["O", 0.7393, 0.764, 0.8725], ["O", 0.0125, 0.1145, 0.6357], ["Si", 0.4959, 0.4696, 0.8859], ["O", 0.9225, 0.6794, 0.7147], ["Dy", 0.711, 0.8369, 0.826], ["O", 0.4751, 0.5794, 0.7474], ["O", 0.7273, 0.1419, 0.7022], ["O", 0.3753, 0.4471, 0.8069], ["O", 0.6334, 0.7121, 0.7046], ["O", 0.4859, 0.8256, 0.74], ["O", 0.2322, 0.3828, 0.6425], ["O", 0.541, 0.4729, 0.6428], ["O", 0.9156, 0.8534, 0.9143], ["O", 0.6887, 0.357, 0.9611], ["O", 0.8571, 0.4748, 0.9147], ["Si", 0.8331, 0.4941, 0.9486], ["Si", 0.5222, 0.838, 0.9498], ["Dy", 0.7008, 0.9239, 0.715], ["O", 0.3724, 0.0185, 0.6787], ["O", 0.1829, 0.0941, 0.6816], ["O", 0.5177, 0.9696, 0.9626], ["Si", 0.9079, 0.8317, 0.8789], ["O", 0.197, 0.5368, 0.8227], ["Dy", 0.4906, 0.3005, 0.9368], ["O", 0.631, 0.4948, 0.9056], ["O", 0.8525, 0.7727, 0.8126], ["O", 0.1801, 0.6971, 0.6905], ["O", 0.9707, 0.5095, 0.9636], ["O", 0.6564, 0.9938, 0.846], ["O", 0.2448, 0.6357, 0.8728], ["O", 0.5073, 0.9717, 0.6351], ["Dy", 0.077, 0.0963, 0.723], ["Si", 0.5061, 0.8352, 0.6507], ["O", 0.9199, 0.1561, 0.7351], ["O", 0.3621, 0.6644, 0.7844], ["Si", 0.0084, 0.1791, 0.9496], ["O", 0.5688, 0.8422, 0.917], ["O", 0.9948, 0.2744, 0.6838], ["O", 0.6399, 0.8049, 0.7808], ["O", 0.3075, 0.1514, 0.9608], ["Dy", 0.9912, 0.6717, 0.6715], ["O", 0.7265, 0.2518, 0.8675], ["Si", 0.8645, 0.6412, 0.803], ["O", 0.3745, 0.6885, 0.9586], ["Si", 0.9874, 0.7605, 0.7445], ["O", 0.148, 0.8833, 0.6431], ["O", 0.357, 0.3373, 0.9012], ["O", 0.0287, 0.1812, 0.9155], ["Si", 0.612, 0.1122, 0.8511], ["O", 0.9505, 0.7088, 0.8757], ["O", 0.1379, 0.8183, 0.958], ["Dy", 0.195, 0.7263, 0.7931], ["O", 0.5464, 0.1549, 0.8231], ["O", 0.1445, 0.784, 0.7511], ["O", 0.9946, 0.9786, 0.8623], ["O", 0.8785, 0.0054, 0.6846], ["O", 0.9873, 0.9052, 0.7443], ["Si", 0.8858, 0.2504, 0.7138], ["O", 0.6505, 0.8173, 0.9636], ["Dy", 0.3542, 0.3327, 0.6726], ["Si", 0.6895, 0.4775, 0.6511], ["O", 0.4625, 0.0124, 0.8685], ["O", 0.478, 0.6919, 0.8351], ["O", 0.3533, 0.5132, 0.6953], ["O", 0.4807, 0.4905, 0.9575], ["O", 0.3042, 0.9087, 0.8168], ["Dy", 0.5106, 0.3636, 0.8089], ["O", 0.6339, 0.8194, 0.6387], ["O", 0.3209, 0.1586, 0.8369], ["O", 0.5006, 0.1365, 0.9163], ["O", 0.6649, 0.3287, 0.6368], ["O", 0.8705, 0.1841, 0.9593], ["Si", 0.501, 0.5652, 0.7133], ["O", 0.2461, 0.0392, 0.8956], ["O", 0.7367, 0.4977, 0.8166], ["O", 0.9868, 0.4807, 0.8652], ["O", 0.5388, 0.4386, 0.8553], ["O", 0.3573, 0.6962, 0.6413], ["O", 0.8097, 0.6276, 0.9579], ["Dy", 0.6035, 0.1392, 0.6672], ["Si", 0.4137, 0.1943, 0.7519], ["Dy", 0.4626, 0.7983, 0.8759], ["O", 0.8012, 0.1469, 0.6435], ["Dy", 0.1008, 0.6604, 0.9045], ["O", 0.5596, 0.3413, 0.7597], ["Si", 0.1354, 0.4942, 0.8558], ["Dy", 0.7381, 0.4664, 0.7286], ["O", 0.3154, 0.8503, 0.9067], ["Si", 0.4996, 0.7225, 0.7628], ["Dy", 0.7764, 0.488, 0.8664]]}, "definitions": "The barrier for holes is the channel's valence edge less the insulator's, and that for electrons is the insulator's conduction edge less the channel's. By our own rule, the glass's valence edge passes over one filled level for every 20 anions, which in oxides usually puts it 0.2 to 0.7 eV under the highest, and with nitrogen can put it further. Its conduction edge passes over up to as many empty levels that are spread over fewer than ten atoms.", "run_times": ["r²SCAN and HSE06 on the channel's crystal in our DFT code (4 atoms): 11 s on 16 vCPUs (Intel Xeon).", "melt, quench and vibrations of the glass with PET-MAD, 6 runs (110 atoms): 1,764 to 3,794 s each on 4 vCPUs (AMD EPYC).", "r²SCAN relaxation of the glass in our DFT code, 6 runs (110 atoms): 126 to 556 s each on 16 vCPUs (AMD EPYC, Intel Xeon).", "levels of the glass in our DFT code, once with HSE06 and twice with dielectric-dependent PBE0, 6 runs (110 atoms): 210 to 660 s each on 16 vCPUs (AMD EPYC, Intel Xeon).", "melt and quench of the insulator on the channel with PET-MAD, 10 runs (287 atoms): 1,273 to 1,642 s each on 16 vCPUs (AMD EPYC, Intel Xeon).", "r²SCAN relaxation of the stack in our DFT code, 10 runs (377 atoms): 651 to 1,443 s each on 16 vCPUs (Intel Xeon)."]}